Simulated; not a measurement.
{"formula": "WGe2", "space_group": "I4/mmm", "property": "Bader charges", "method": {"name": "r²SCAN, with Bader's analysis of the density", "program": "our DFT code", "known_error": "In our tests on over 100 crystals, our DFT code's and VASP's mean charges of an element differed by 0.01 e in the median, and by about 0.3 e at most, in perchlorates, where our DFT code's match a calculation with all the electrons."}, "notes": ["A Bader charge is not an oxidation state: in a salt it's usually smaller, and in an alloy it also counts how the atoms share the space.", "Our own script averages the atoms' charges, and gives any maximum of the density on a bond between two like atoms of a non-metal or metalloid to those atoms.", "Electrons between the atoms, as in an electride, count as an atom's unless the density has a maximum there.", "The values leave out spin–orbit coupling.", "The remaining notes are on the crystal's structure and ground state.", "The measured crystal that matches it was made under high pressure, and may be only metastable at normal pressure.", "A real form can lie above another if it is made at high pressure or temperature. DFT can also misrank two forms, as r²SCAN puts rutile above anatase, and hcp Co above bcc."], "caution": "The crystal's structure or ground state is in some doubt; see the notes after the results.", "structure": {"cell": {"a": 3.323, "c": 8.179}, "sites": [["W", "2a", 0, 0, 0], ["Ge", "4e", 0, 0, 0.3377]], "relaxed_in": "r²SCAN", "starting_structure": "a calculated one from the Materials Project"}, "values": {"mean_charges_e": {"W": 0.36, "Ge": -0.18}, "mean_basin_volumes_Å3": {"W": 15.8, "Ge": 14.7}}, "ground_state": {"method": "r²SCAN", "program": "our DFT code", "energy_above_hull_meV_per_atom": 127, "magnetic_order": "none"}, "notes_on_the_results": {"notes": ["The remaining notes are on the crystal's structure and ground state.", "Another structure of this formula, one from the Materials Project in space group Pnma, lies 58 meV per atom below the crystal."]}, "run_times": {"this_property": ["Our DFT code, r²SCAN single point with Bader charges (3 atoms, 4,608 k-points): 7 s on 4 vCPUs (AMD EPYC)."]}}